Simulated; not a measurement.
{"formula": "Hf6IrTe2", "space_group": "P-62m", "property": "electric field gradients and quadrupole couplings", "method": {"name": "r²SCAN", "program": "dft", "known_error": "These runs use's own PAW data, which differ from the ground state's."}, "notes": ["The gradients are for atoms at rest. Vzz is the tensor's principal value of largest size. A coupling is the size of eQVzz/h, for the isotope's tabulated quadrupole moment Q (Stone, IAEA, INDC(NDS)-0833, 2021). A site's number counts its element's sites in the structure's order.", "Spin–orbit coupling is left out, which can move the gradients at and beside Hf, Ir and Te. In our tests it moved some heavy elements' by next to nothing, and Bi's in Bi₂Se₃ by over half."], "caution": "Some of these results are doubtful; see the notes after them.", "structure": {"cell": {"a": 7.756, "c": 3.626}, "sites": [["Hf", "3f", 0.4033, 0, 0], ["Hf", "3g", 0.7514, 0, 0.5], ["Ir", "1a", 0, 0, 0], ["Te", "2d", "1/3", "2/3", 0.5]], "relaxed_in": "r²SCAN", "starting_structure": "a calculated one from the Alexandria database"}, "values": {"sites": {"Hf1": {"Vzz_1e21_V_per_m2": -22.3, "asymmetry": 0.81, "isotope": "177Hf", "quadrupole_coupling_size_MHz": 1815, "highest_NQR_line_MHz": 362}, "Hf2": {"Vzz_1e21_V_per_m2": -15.8, "asymmetry": 0.89, "isotope": "177Hf", "quadrupole_coupling_size_MHz": 1286, "highest_NQR_line_MHz": 252}, "Ir": {"Vzz_1e21_V_per_m2": 29.2, "asymmetry": 0.0, "Vzz_axis": "along c", "isotope": "191Ir", "quadrupole_coupling_size_MHz": 576, "highest_NQR_line_MHz": 288}, "Te": {"Vzz_1e21_V_per_m2": -8.78, "asymmetry": 0.0}}}, "ground_state": {"method": "r²SCAN", "program": "dft", "energy_above_hull_meV_per_atom": 41, "magnetic_order": "none"}, "notes_on_the_results": {"notes": ["By Löwdin's projections in the DFT code, Ir's d orbitals hold 7.89 electrons, and dxy + dx²−y² − (dxz + dyz)/2 − dz² is +0.03, with z along the axis of Vzz. These counts move charge from anions to cations, so they compare only between sites with like neighbours, and to about 0.03 electron. A positive imbalance makes Vzz more positive, but uneven p orbitals, which aren't counted, often outweigh it.", "The gradient at Ir is less sure than the known error says.", "At Hf1, Hf2 and Te, a coarser mesh of k-points may change the gradient by up to a quarter, or by 0.04 × 10²¹ V/m² where it is small.", "Where the asymmetry is near 1, Vzz's sign and axis say little."]}, "run_times": {"this_property": ["r²SCAN single point with electric field gradients (9 atoms, 2,783 k-points): 3.6 min on 4 vCPUs (Intel Xeon).", "r²SCAN single point with electric field gradients on a coarser k-mesh as a check (9 atoms, 1,152 k-points): 90 s on 4 vCPUs (Intel Xeon).", "r²SCAN single point (9 atoms, 686 k-points): 56 s on 4 vCPUs (Intel Xeon).", "Together these used 24 vCPU-minutes."]}}